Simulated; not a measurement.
{"material": "amorphous Zr₃₆Hf₃₅Al₂₉ oxide", "nominal_atomic_percent": {"Al": 10.16, "Hf": 12.26, "O": 64.97, "Zr": 12.61}, "how_its_cells_were_made": "The learned potential PET-MAD-S 1.6 cooled 6 melts of about 98 atoms (starting temperature 4100 to 4500 K) at 91 to 98 K/ps, with its pressure corrected to DFT's, to 45% of their starting temperature, and then to 300 K in a few ps. VASP, in r²SCAN+rVV10 without spin, then relaxed each glass's atoms and volume at 0 K. Springs kept the hot anions from pairing. So fast a quench leaves more disorder than a real glass has, and the composition may really crystallise or unmix.", "cell": "Number 6 of 6. One cell's values scatter about the glass's.", "atoms_in_the_cell": {"Al": 10, "Hf": 12, "O": 63, "Zr": 12}, "structure": {"method": "A learned potential's quench, last relaxed in r²SCAN+rVV10 by our DFT code.", "cubic_cell_side_angstrom": 10.413, "positions_angstrom": {"Al": [[0.67, 0.87, 10.39], [0.04, 2.22, 4.94], [3.61, 0.45, 1.7], [0.24, 6.59, 4.87], [3.89, 1.15, 9.05], [5.66, 9.99, 3.67], [10.09, 0.54, 7.29], [2.35, 3.16, 0.47], [4.94, 6.8, 9.28], [1.55, 2.65, 2.89]], "Hf": [[3.54, 7.72, 2.06], [0.78, 5.97, 1.81], [8.72, 4.48, 3.47], [5.28, 3.79, 7.12], [8.17, 1.62, 9.41], [2.67, 7.87, 6.7], [2.97, 0.74, 5.75], [5.8, 9.55, 7.18], [7.28, 1.96, 5.23], [1.41, 3.03, 7.84], [9.28, 7.49, 7.39], [1.67, 6.12, 9.13]], "O": [[1.51, 4.09, 9.64], [0.81, 3.51, 5.88], [8.03, 10.37, 0.6], [0.08, 6.62, 10.39], [8.76, 3.42, 5.26], [7.44, 2.89, 3.18], [7.02, 2.24, 0.6], [0.16, 5.32, 3.71], [3.01, 3.57, 3.71], [9.51, 9.36, 6.83], [5.81, 8.28, 8.84], [9.78, 5.38, 8.33], [7.48, 8.06, 1.16], [10.1, 2.65, 3.2], [4.76, 10.38, 5.15], [2.49, 6.43, 0.7], [1.8, 7.26, 3.04], [1.91, 6.52, 5.45], [9.51, 10.31, 3.12], [8.53, 7.6, 9.22], [6.67, 8.5, 4.16], [2.71, 9.56, 2.46], [5.87, 4.58, 1.94], [1.6, 1.44, 4.29], [7.86, 3.81, 9.24], [4.91, 2.57, 8.83], [0.92, 7.58, 7.81], [5.03, 5.09, 8.76], [4.28, 0.2, 0.06], [2.09, 1.59, 1.51], [0.61, 9.77, 0.88], [4.7, 7.93, 6.34], [9.4, 6.01, 5.97], [5.54, 2.96, 5.05], [9.05, 5.07, 1.56], [7.16, 0.16, 6.2], [10.09, 8.21, 4.61], [4.48, 5.27, 5.78], [7.06, 2.66, 7.16], [7.19, 0.51, 3.68], [3.32, 7.21, 8.62], [3.97, 0.1, 7.62], [6.68, 0.23, 8.87], [4.91, 7.39, 0.58], [9.97, 7.78, 2.07], [9.74, 1.95, 0.5], [6.72, 5.81, 0.03], [5.13, 9.36, 2.08], [9.72, 2.42, 7.92], [4.06, 3.27, 0.89], [1.34, 1.07, 7.02], [7.33, 5.88, 3.82], [7.4, 7.96, 6.47], [2.17, 4.94, 7.49], [9.9, 0.2, 9.09], [1.45, 4.03, 1.76], [6.87, 5.23, 6.72], [4.66, 1.29, 2.83], [9.37, 1.02, 5.58], [2.15, 1.69, 9.46], [3.31, 2.81, 6.64], [4.78, 6.8, 3.3], [2.16, 9.35, 5.55]], "Zr": [[6.12, 9.4, 0.14], [0.75, 9.16, 3.01], [8.61, 4.22, 7.13], [9.34, 8.68, 0.39], [8.42, 9.46, 4.91], [6.43, 6.58, 2.03], [8.49, 1.44, 2.11], [2.61, 4.59, 5.49], [5.81, 3.83, 10.36], [8.67, 5.56, 10.04], [6.09, 6.74, 5.37], [4.93, 3.22, 3.09]]}}, "density": {"method": "The volume that VASP's r²SCAN+rVV10 gave after the learned potential's quench.", "known_error": "It was 4% from the measured density (root mean square) in 45 oxide glasses and dense films.", "g_per_cm3": 6.64}, "thermal_conductivity": {"method": "Calculated by the harmonic theory of Allen and Feldman, in r²SCAN+rVV10 without spin, by our plane-wave PAW DFT code. That relaxed the cell's atoms again at its volume, to 0.003 eV/Å, and found its force constants by perturbation theory, at 500 eV and Γ. They were interpolated to 4×4×4 wavevectors, with the long-ranged forces of the Born charges. A mode's diffusivity sums its couplings to the others by the heat flux, and we gave that sum's delta function a Gaussian's standard deviation of 1.3 meV, which is four spacings of the lower half of the modes. The modes have Bose–Einstein statistics, and the structure is frozen at every temperature. Anharmonicity, the long free paths of sound waves, any electrons' heat and a film's interfaces are left out.", "known_error": "It usually reads low, and it failed its check on films. For about 55 bulk oxide glasses at room temperature, it gave a median 0.8 of the measured value, and 0.65 to 1.1 for eight in ten. About a quarter of those were measured as diffusivities, which we multiplied by our own heat capacities. For 19 oxide and nitride films the median was 0.8 too, but that range was 0.5 to 1.6, and it predicted the changes between one laboratory's films no better than assuming none. In–Zn and In–Ga–Zn oxides read 0.45 to 0.75, and no oxide of Hf or Zr could be checked. Other temperatures are nearly unchecked, and the cold values can be much lower still, as Si₃N₄'s was at 100 K.", "cautions": ["Some of these results are doubtful; see the notes after them."], "at_300_k_w_per_m_k": 0.972, "along_x_y_and_z_at_300_k_w_per_m_k": [0.951, 0.937, 1.03], "by_temperature_w_per_m_k": {"100 K": 0.421, "150 K": 0.619, "200 K": 0.773, "250 K": 0.888, "300 K": 0.972, "400 K": 1.08, "500 K": 1.14, "600 K": 1.17}, "notes_on_the_results": {"cautions": ["In this cell, some interpolated modes away from Γ are imaginary, and are left out."]}}, "dielectric_response": {"method": "Perturbation theory in r²SCAN+rVV10 by our DFT code, on a shifted 2×2×2 mesh, with the ions' part from the harmonic modes at Γ. One soft mode can dominate that part in a cell.", "known_error": "These weren't themselves checked against measurements. In 356 oxide cells both constants were a median 2% above those of a method in VASP, whose static constant erred by about 25% against measured oxides. That one was 1.6 to 1.8 times too high for five of nine films with much La or Zr, and only 0.4 to 0.6 of the four highest measured constants, those of Nb₂O₅, SrTa₂O₆, LaLuO₃ and a bismuth borate.", "electronic_dielectric_constant": 4.2, "static_dielectric_constant": 20.0, "mean_born_charges_e": {"Al": 3.11, "Hf": 4.87, "O": -2.37, "Zr": 4.98}}, "run_times": ["r²SCAN+rVV10 relaxation, perturbation theory with a field and Allen–Feldman sums in our DFT code (97 atoms): 516 s on 16 vCPUs (AMD EPYC)."]}